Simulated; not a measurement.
{"formula": "Ti4CSe5", "space_group": "C2/m", "property": "band gap", "method": {"name": "HSE06, without phonons or spin–orbit coupling", "program": "dft", "known_error": "In our tests HSE06 closed several narrow gaps, of up to 0.3 eV, and an optical one of 0.75 eV. A zero can also be false where the real crystal has a lower symmetry."}, "notes": ["The calculation keeps the crystal's symmetry, so it could miss a gap that needs orbitals or charges to order, or atoms to pair."], "structure": {"cell": {"a": 15.676, "b": 3.402, "c": 7.082, "beta": 102.25}, "sites": [["Ti", "4i", 0.1386, 0, 0.0684], ["Ti", "4i", 0.4992, 0, 0.2145], ["C", "2a", 0, 0, 0], ["Se", "2c", 0, 0, 0.5], ["Se", "4i", 0.3326, 0, 0.1738], ["Se", "4i", 0.338, 0, 0.6679]], "relaxed_in": "r²SCAN", "starting_structure": "a calculated one from the Alexandria database"}, "values": {"band_gap_eV": 0.0}, "ground_state": {"method": "r²SCAN", "program": "dft", "energy_above_hull_meV_per_atom": 74, "band_gap_eV": 0.0, "magnetic_order": "none"}, "run_times": {"this_property": ["HSE06 single point with band energies (10 atoms, 96 k-points, bands at 10 k-points): 30 s on 16 vCPUs (AMD EPYC).", "HSE06 single point (10 atoms, 96 k-points): 17 s on 16 vCPUs (AMD EPYC).", "Together these used 13 vCPU-minutes."]}}